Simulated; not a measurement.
{"material": "amorphous HfO₂", "defect": "Al in place of Hf", "method": "These results are calculated by density functional theory, in the hybrid HSE06 unless a key names another functional. The film is modelled by 6 periodic cells, with no surface, which were chosen from 12 for a low energy and a wide gap. First the learned potential PET-MAD-S 1.6 quenched them from the melt at about 70 K/ps, with springs to keep hot anions from pairing. r²SCAN then aged each by keeping whichever of over 100 local disturbances lowered it, and r²SCAN+rVV10 relaxed it to zero stress. Plain r²SCAN then relaxed its atoms once more. Each site is a random Hf atom of a cell. The film only relaxes about the defect, and isn't melted or annealed with it, so an impurity that was there during growth may be bonded otherwise. Our plane-wave PAW DFT code relaxed each charge at fixed volume and spin, first in r²SCAN (500 eV) from distorted starts and from the neighbouring charges' structures, and then in HSE06 (450 eV) from the best of those, at Γ. Spin–orbit coupling and zero-point motion are left out. Charged cells have Kumagai and Oba's correction, and vertical levels that of Gake et al., both in our own code, with the film's dielectric constants from perturbation theory in r²SCAN, at Γ in one to three of its cells.", "known_error": "In our tests, mostly on vacancies, H and main-group guests in oxides and nitrides, a site's thermodynamic level in HSE06 moved by 0.05 eV in VASP at the same structures (root mean square), by 0.2 in a cell four times as large, and by 0.2 with 60% more starts, which moved a mean of six sites by 0.1. Most hardly moved, and a few by 1 eV or more. Those starts moved HSE06's vertical levels by 0.4 eV, and formation energies in both HSE06 and r²SCAN by 0.2, apart from two sites in Si₃N₄. Where we compared them, HSE06's gaps of such cells lay from about 1.5 eV under measured ones (SiO₂ and AlN) to about 1 over (Nb₂O₅), so whether a level near an edge is in a real film's gap isn't settled.", "check_against_measurements": "In HSE06, eleven vertical levels in amorphous oxides were 0.9 eV from measured absorption, photoemission and detrapping energies (root mean square), which misses our bar of 0.6, though an absorption also has the attraction that these leave out. The error in a change was 1.2 eV, against 2.1 for predicting none. HSE06's thermodynamic levels in two silicate glasses failed against redox potentials in melts: under 80% of pairs were in order, and changes were worse than predicting none. A melt compensates each charge and these cells don't, and the errors follow the defect's charge, by about 1 eV for each unit.", "definitions": "A level is the Fermi level at which two relaxed charges are equal in energy, whatever barrier lies between them. A vertical level keeps the atoms of its first charge, and has no attraction between electron and hole. Each method's edges are its own highest filled and lowest empty levels of the same cell with nothing added. They can be tail states, and they and the film's own traps can lie on the miscoordinated atoms that a fast quench leaves. U is the level at which a charge gains an electron less that at which it loses one. It is given only at sites where every carrier is on or beside the defect, and the spin on the Al changes in both steps with no bond between anions made or broken, so its mean needn't be the difference of the mean levels. A carrier counts as spread if under about half of it lies in a sphere of 15 atoms' volume. So small a cell can't hold a shallow, hydrogen-like state. A state with no unpaired electron is spin-restricted. Each method has its own state of each charge, which is the lowest that it found, except that one with a spread carrier has to be 0.7 eV lower to count, and one with a carrier trapped elsewhere 0.5 eV. Charges that weren't tried can be lower, as the film itself can trap further carriers. A bond is any contact within 0.45 Å of the covalent radii's sum that no third atom bridges at over 80°. Formation energies have the Fermi level at the method's own valence edge, and exchange atoms with fcc Al and hcp Hf. They leave out what the glass itself gained, where undoing the defect shows a gain. If the Al held all the change, its formal valence would be the charge plus 4.", "charges_tried": ["0", "−1"], "sites": 6, "levels": [{"charges": "0/−1", "above_valence_edge_in_hse06_ev": {"mean": 1.07, "standard_deviation": 0.17, "sites": 6}, "below_conduction_edge_in_hse06_ev": {"mean": 4.55, "standard_deviation": 0.23, "sites": 6}, "above_valence_edge_by_site_in_hse06_ev": [1.21, 1.02, 0.98, 1.05, 0.84, 1.32], "above_valence_edge_where_all_carriers_are_on_or_beside_the_defect_in_hse06_ev": {"mean": 1.13, "standard_deviation": 0.25, "sites": 3}, "above_valence_edge_in_r2scan_ev": {"mean": 0.41, "standard_deviation": 0.16, "sites": 6}, "notes_on_hse06": ["At 3 of the 6 sites the spin changes on the atoms beside the Al, and hardly on the Al itself.", "At 3 of the 6 sites a carrier lies mainly on the film's atoms beyond the defect's first neighbours at charge 0, in a trap that the film has anyway or that the defect made."]}], "vertical_levels": [{"from_charge": "0", "to_charge": "−1", "above_valence_edge_in_hse06_ev": {"mean": 2.86, "standard_deviation": 0.48, "sites": 3}, "below_conduction_edge_in_hse06_ev": {"mean": 2.79, "standard_deviation": 0.52, "sites": 3}, "above_valence_edge_by_site_in_hse06_ev": [3.35, null, null, null, 2.39, 2.85], "notes_on_hse06": ["At 3 of the 6 sites there is no value, as a carrier lay away from the defect, the orbital nearest the gap wasn't the defect's, the changed state wasn't found on it, or a calculation failed. The mean leaves such sites out."]}, {"from_charge": "−1", "to_charge": "0", "above_valence_edge_in_hse06_ev": {"mean": 0.03, "sites": 1}, "below_conduction_edge_in_hse06_ev": {"mean": 5.58, "sites": 1}, "above_valence_edge_by_site_in_hse06_ev": [null, null, null, null, null, 0.03], "notes_on_hse06": ["At 5 of the 6 sites there is no value, as a carrier lay away from the defect, the orbital nearest the gap wasn't the defect's, the changed state wasn't found on it, or a calculation failed. The mean leaves such sites out."]}], "states_in_hse06": [{"charge": "0", "sites_by_where_its_carriers_lie": {"on or beside the defect": 3, "some trapped elsewhere in the film": 3}, "sites_where_it_is_the_lowest_of_the_charges_tried_somewhere_in_the_gap": 6, "sites_by_unpaired_electrons": {"1": 6}, "sites_by_element_with_most_spin": {"O": 6}, "the_guests_spin_and_bonds_are_of": "the 3 of these sites with no carrier elsewhere", "spin_on_the_added_Al_where_the_state_has_unpaired_electrons": {"mean": -0.01, "standard_deviation": 0.0, "sites": 3}, "bonds_of_the_added_Al": {"O": {"mean_number": 6.0, "mean_length_angstrom": 1.94}}, "formation_energy_in_r2scan_ev": {"mean": 3.94, "standard_deviation": 0.74, "sites": 6}}, {"charge": "−1", "sites_where_it_is_the_lowest_of_the_charges_tried_somewhere_in_the_gap": 6, "sites_by_unpaired_electrons": {"0": 6}, "bonds_of_the_added_Al": {"O": {"mean_number": 5.5, "mean_length_angstrom": 1.92}}, "formation_energy_in_r2scan_ev": {"mean": 4.36, "standard_deviation": 0.83, "sites": 6}}], "film": {"cells": 6, "atoms_in_a_cell": {"Hf": 36, "O": 72}, "atoms_of_all_its_cells_by_number_of_bonds_in_r2scan": {"Hf": {"5": 4, "6": 77, "7": 113, "8": 20, "9": 2}, "O": {"2": 9, "3": 265, "4": 152, "5": 6}}, "density_in_r2scan_rvv10_g_per_cm3": 9.64, "static_dielectric_constant_in_r2scan": 19.14, "electronic_dielectric_constant_in_r2scan": 4.52, "gap_in_hse06_ev": 5.62, "gap_in_r2scan_ev": 4.49, "cells_found_to_trap_one_hole_stably_with_nothing_added_in_hse06": "6 of 6", "level_of_that_hole_above_valence_edge_in_hse06_ev": {"mean": 1.0, "standard_deviation": 0.14, "sites": 6}, "cells_found_to_trap_one_electron_stably_with_nothing_added_in_hse06": "5 of 5", "level_of_that_electron_above_valence_edge_in_hse06_ev": {"mean": 5.04, "standard_deviation": 0.13, "sites": 5}}, "run_times": ["a batch of r²SCAN relaxations in our DFT code, 53 runs (108 atoms): 16 to 725 s each on 16 vCPUs (AMD EPYC).", "a batch of HSE06 relaxations in our DFT code, 26 runs (108 atoms): 53 to 1,856 s each on 16 vCPUs (AMD EPYC, Intel Xeon).", "a batch of HSE06 single points in our DFT code, 3 runs (108 atoms): 43 to 199 s each on 16 vCPUs (AMD EPYC)."]}